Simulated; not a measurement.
{"reaction": "ZrBr4 → ZrBr3 + Br", "what": "Loss of Br from zirconium tetrabromide as a radical, in the gas", "about": "Each species is calculated as one uncharged molecule in vacuum, in its lowest form found, whatever its form in a real solid, liquid or vapour. Molecules are chosen to fill series, and some have never been made.", "series": ["Loss of Br from MBr4 as a radical, in the gas", "Loss of X from ZrX4 as a radical, in the gas", "Loss of Br from ZrBr3Z as a radical, in the gas", "Loss of Br from ZrBrZ3 as a radical, in the gas", "Loss of Br from ZrBrₙCp₄₋ₙ as a radical, in the gas", "Loss of Br from ZrBrₙ as a radical, in the gas"], "method": {"program": "The DFT code, in Gaussian basis sets, with all electrons and scalar relativity (X2C).", "structures": "Shapes, conformers and spins were searched with the learned potential OrbMol-v2. The lowest few of each spin were then relaxed in PBE0-D3(BJ), which also gave the harmonic vibrations. That used x2c-TZVPPall on C and H, and the energies' basis on other atoms.", "energies": "Single points on those structures, each with a search for lower electronic states, in x2c-TZVPPall (quadruple zeta from K on) with added diffuse functions, and with no counterpoise correction. Open shells are unrestricted, and so is a singlet where that lowers it. Each species has the spin that is lowest in ωB97M-V, which is the main method. ωB97M(2) is a double hybrid. Its second-order term can fail badly for a partly filled d shell, above all in the first row.", "CCSD(T)": "On restricted Hartree–Fock orbitals, in x2c-TZVPPall, plus MP2's change on going to x2c-QZVPPall with added diffuse functions. Hf to Hg instead have cc-pwCVTZ-PP and cc-pwCVQZ-PP, with core potentials. The valence is correlated, with any shells just under it, and the rest is frozen. It isn't extrapolated to a complete basis.", "thermal_terms": "An ideal gas at 1 bar, of rigid rotors with PBE0-D3(BJ)'s unscaled harmonic vibrations. The entropy of modes under about 100 cm⁻¹ is damped by Grimme's formula. Only one conformer counts, so entropies and free energies of floppy molecules are rough. All the methods share these terms, and the spin–orbit shift.", "charges_and_bond_orders": "Intrinsic charges and spin populations come from the DFT code's own form of intrinsic atomic orbitals, and bond orders are Wiberg–Mayer indices in similar orbitals.", "spin_orbit_coupling": "Its shift is that of self-consistent two-component PBE0, in a triple-zeta basis with spin–orbit core potentials on heavy atoms. A light degenerate radical has its first-order lowering instead, and a free F, Cl or Br atom has its hydride's shift plus that lowering (an atom's from the DFT code's built-in PBE atom)."}, "check_against_measurements": "This reaction counts as unchecked, as the check had too few cases like it. On 30 measured transition metals' bond enthalpies (nearly all to F, Cl or methyl, and none of them to Zr or Hf), ωB97M-V is off by a mean of 18 kJ/mol (4.8%), and passes the marks that were set beforehand.", "check_of_the_search": "Of 139 random reactions that were searched again, with 2.5 times the effort and other random starts, 0 of 263 species and 2 of 32 saddles came out over 4 kJ/mol lower. The largest fall in a barrier was 41 kJ/mol (13%). The reaction enthalpies moved by a mean of 0.1 kJ/mol (0.04%). That leaves out 1 whose repeat hadn't ended.", "products_less_reactants": {"enthalpy_at_298_K_kJ_per_mol": {"ωB97M-V": 391.9, "PBE0-D3(BJ)": 405.1, "r²SCAN-D4": 413.0, "ωB97M(2)": 406.5, "CCSD(T)": 406.3}, "agreement": "The 5 values agree on its sign. They span 21 kJ/mol, or 5% of ωB97M-V's.", "its_parts_kJ_per_mol": {"ωB97M-V electronic energy": 409.2, "spin–orbit shift": -15.5, "PBE0-D3(BJ) zero-point energy": -3.0, "heating to 298 K": 1.2}, "PBE0-D3(BJ)_entropy_at_298_K_J_per_mol_K": 148, "ωB97M-V_Gibbs_energy_at_1_bar_kJ_per_mol": {"298 K": 348, "500 K": 317, "700 K": 286}, "D3(BJ)_dispersion's_part_of_PBE0's_value_kJ_per_mol": 10.2}, "the_broken_bond_in_PBE0-D3(BJ)": {"ligand": "Br", "distances_Å": {"Zr–Br": 2.463}, "bond_order": 1.11, "relaxed_force_constant_N_per_m": 212, "ligand's_intrinsic_charge_e": -0.27, "ligand's_Bader_charge_e": -0.55, "electronic_energy_to_part_the_unrelaxed_fragments_kJ_per_mol": 445, "their_relaxation_afterwards_kJ_per_mol": {"the rest": -23, "the ligand": 0}}, "ceilings_on_the_rate": {"method": "A rough ceiling, as no path was searched: the equilibrium constant, times the rate at which the two products would rejoin if every collision of hard spheres 5 Å across did so, and at most kT/h. A barrier to rejoining, a change of spin or the need to line up makes the real rate lower, perhaps by powers of ten. It's the forward rate alone, in the high-pressure limit, so a small molecule at a reactor's pressure can be far slower, and a surface far faster. The rates aren't checked against measurements, and an error of 10 kJ/mol changes one 8-fold at 300 °C. The methods share their entropies, whose error can be tenfold too, and isn't in the spread.", "200 °C": {"log10_of_the_rate_per_s": {"ωB97M-V": -25.7, "PBE0-D3(BJ)": -27.2, "r²SCAN-D4": -28.1, "ωB97M(2)": -27.4, "CCSD(T)": -27.3}, "spread_across_methods_in_powers_of_ten": 2.3, "in_ωB97M-V": {"set_by": "the products' parting", "ΔH_kJ_per_mol": 391, "log10_of_the_prefactor_of_exp(−ΔH/RT)_per_s": 17.5}}, "300 °C": {"log10_of_the_rate_per_s": {"ωB97M-V": -18.2, "PBE0-D3(BJ)": -19.4, "r²SCAN-D4": -20.1, "ωB97M(2)": -19.5, "CCSD(T)": -19.5}, "spread_across_methods_in_powers_of_ten": 1.9, "in_ωB97M-V": {"set_by": "the products' parting", "ΔH_kJ_per_mol": 391, "log10_of_the_prefactor_of_exp(−ΔH/RT)_per_s": 17.4}}, "400 °C": {"log10_of_the_rate_per_s": {"ωB97M-V": -12.9, "PBE0-D3(BJ)": -13.9, "r²SCAN-D4": -14.5, "ωB97M(2)": -14.0, "CCSD(T)": -14.0}, "spread_across_methods_in_powers_of_ten": 1.6, "in_ωB97M-V": {"set_by": "the products' parting", "ΔH_kJ_per_mol": 391, "log10_of_the_prefactor_of_exp(−ΔH/RT)_per_s": 17.4}}}, "species": [{"species": "ZrBr4", "name": "zirconium tetrabromide", "formula": "Br4Zr", "spin": "singlet", "starts_relaxed": {"by the learned potential": 16, "by DFT, until clearly higher": 3}, "in_PBE0-D3(BJ)": {"bonds_to_the_centre": [{"ligand": "Br", "count": 4, "distances_Å": {"Zr–Br": 2.463}, "bond_order": 1.11, "relaxed_force_constant_N_per_m": 212, "ligand's_intrinsic_charge_e": -0.27}], "angles_degrees": {"Br–Zr–Br": [109, 110]}, "centre's_charge_e": {"intrinsic": 1.09, "Bader": 2.21}, "dipole_moment_D": 0.0, "highest_filled_level_eV": -8.85, "orbital_gap_eV": 6.05, "zero_point_energy_kJ_per_mol": 9.1, "entropy_at_298_K_J_per_mol_K": 397, "strongest_harmonic_infrared_bands_[cm⁻¹,km/mol]": [[317, 210]], "atoms_Å": "Zr 0.000 0.000 0.000; Br -1.632 -1.156 -1.437; Br 2.206 -0.006 -1.094; Br -0.729 2.323 0.368; Br 0.158 -1.164 2.164"}}, {"species": "ZrBr3", "name": "zirconium tribromide", "formula": "Br3Zr", "spin": "doublet", "⟨S²⟩_in_ωB97M-V": 0.752, "starts_relaxed": {"by the learned potential": 16, "by DFT, until clearly higher": 5}, "in_PBE0-D3(BJ)": {"bonds_to_the_centre": [{"ligand": "Br", "count": 3, "distances_Å": {"Zr–Br": 2.473}, "bond_order": 1.07, "relaxed_force_constant_N_per_m": 201, "ligand's_intrinsic_charge_e": -0.32}], "angles_degrees": {"Br–Zr–Br": [120]}, "centre's_charge_e": {"intrinsic": 0.97, "Bader": 1.81}, "centre's_intrinsic_spin_population": 1.07, "dipole_moment_D": 0.0, "highest_filled_level_eV": -6.24, "orbital_gap_eV": 3.51, "zero_point_energy_kJ_per_mol": 6.1, "entropy_at_298_K_J_per_mol_K": 370, "strongest_harmonic_infrared_bands_[cm⁻¹,km/mol]": [[318, 151]], "atoms_Å": "Zr 0.000 0.000 0.000; Br -0.442 1.225 -2.102; Br -1.760 -0.173 1.729; Br 2.205 -1.055 0.374"}}, {"species": "Br", "name": "bromine atom", "formula": "Br", "smiles": "[Br]", "spin": "doublet", "⟨S²⟩_in_ωB97M-V": 0.752}], "run_times": ["search over shapes, conformers and spins, with the learned potential OrbMol-v2, 2 runs (4 to 5 atoms): 13 to 14 s each on 4 vCPUs (AMD EPYC).", "PBE0-D3(BJ) relaxations and vibrations, in the DFT code (5 atoms): 418 s on 8 vCPUs (AMD EPYC).", "single points in four functionals, with PBE0's charges and bond orders, in the DFT code (5 atoms): 113 s on 8 vCPUs (AMD EPYC).", "PBE0-D3(BJ) relaxations and vibrations, in the DFT code, 2 runs (1 to 4 atoms): 7 to 1,832 s each on 4 vCPUs (AMD EPYC, Intel Xeon).", "single points in four functionals, with PBE0's charges and bond orders, in the DFT code, 2 runs (1 to 4 atoms): 12 to 279 s each on 4 vCPUs (AMD EPYC, Intel Xeon).", "PBE0 single points without and with spin–orbit coupling, in the DFT code, 3 runs (2 to 5 atoms): 3 to 111 s each on 4 vCPUs (AMD EPYC).", "CCSD(T) in a triple-zeta basis, and MP2 in a quadruple-zeta one, in the DFT code, 2 runs (4 to 5 atoms): 107 to 247 s each on 16 vCPUs (AMD EPYC).", "CCSD(T) in a triple-zeta basis, and MP2 in a quadruple-zeta one, in the DFT code (1 atoms): 4 s on 4 vCPUs (AMD EPYC).", "PBE0-D3(BJ) single points of the two unrelaxed fragments, in the DFT code (4 atoms): 31 s on 4 vCPUs (AMD EPYC)."]}